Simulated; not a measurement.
{"formula": "TaV2AuN", "space_group": "P4/mmm", "property": "relaxed structure and formation energy", "method": {"name": "r²SCAN", "program": "our DFT code", "known_error": "On magnetic metals in our tests, it missed measured formation enthalpies by 0.08 eV per atom and volumes by 2% on average. Its competing phases and elements may have used any of our builds. Put on one zero, their energies agreed within 0.13 meV per atom in nine of ten, but about one magnetic run in fifty ended in another state."}, "notes": ["A learned potential took the relaxation's first steps, and DFT finished it. No distortion of lower symmetry was looked for, except any that an order of spins or orbitals brings, so the crystal may be unstable against one.", "The values with spin–orbit coupling rest on a further run, with no atom moved and the spins started along c. All the others leave it out. In our tests on six compounds, our DFT code and VASP differed by 0.01 eV per atom on average in the coupling's effect on the formation energy.", "The hull is built from a list of measured and predicted phases of these elements, in the same method. Most of those were relaxed by a learned potential and then loosely by DFT, which in a few left the potential's cell as it was.", "In our tests the cohesive energies of 22 transition metals missed by 0.4 eV per atom on average, and a compound carries its elements' errors in proportion.", "The states at the Fermi level are averaged over about 0.1 eV.", "The formation energy is relative to bcc Ta, bcc V, fcc Au and N₂ molecules.", "Our list of phases has no other structure of this formula, so none was compared.", "r²SCAN can give a metal moments that are too large, or that the real one lacks, and can choose the wrong order."], "caution": "Some of these results are doubtful; see the notes after them.", "values": {"formation_energy_eV_per_atom": -0.7, "energy_above_hull_meV_per_atom": 20, "cohesive_energy_eV_per_atom": 5.8, "band_gap_eV": 0.0, "states_at_fermi_level_per_eV_per_atom": 0.53, "unenhanced_sommerfeld_coefficient_mJ_per_K2_per_mol_of_atoms": 1.24, "density_g_per_cm3": 11.98, "volume_Å3_per_atom": 13.68, "magnetic_order": "antiferromagnetic", "kind_of_order_is_decided_in_this_method": true, "net_moment_μB_per_formula_unit": 0.0, "formation_energy_with_spin_orbit_eV_per_atom": -0.722, "band_gap_with_spin_orbit_eV": 0.0, "states_at_fermi_level_with_spin_orbit_per_eV_per_atom": 0.53, "dimensions_of_bonding": 3, "is_polar": false, "nearest_neighbours_Å": {"V–N": 2.02, "Ta–N": 2.1, "Ta–Au": 2.85}, "neighbours": {"Ta": "2 N at 2.10 Å (180° apart), 4 Au at 2.85 Å and 8 V at 2.91 Å", "V": "2 N at 2.02 Å (180° apart), 4 V at 2.85 Å, 4 Ta at 2.91 Å and 4 Au at 2.91 Å", "Au": "4 Ta at 2.85 Å and 8 V at 2.91 Å [cuboctahedron]", "N": "4 V at 2.02 Å and 2 Ta at 2.10 Å [NV₄Ta₂ octahedron]"}, "lowest_mixture_of_other_formulas": [{"formula": "V2N", "space_group": "P-31m", "share_of_atoms": 0.525, "formation_energy_eV_per_atom": -1.094, "structure_is_from": "the Materials Project"}, {"formula": "Ta3Au2", "space_group": "I4/mmm", "share_of_atoms": 0.25, "formation_energy_eV_per_atom": -0.172, "structure_is_by_analogy": true}, {"formula": "VAu2", "space_group": "Immm", "share_of_atoms": 0.15, "formation_energy_eV_per_atom": -0.168, "structure_is_from": "the Materials Project"}, {"formula": "Ta2N", "space_group": "P-31m", "share_of_atoms": 0.075, "formation_energy_eV_per_atom": -1.035, "structure_is_from": "the Materials Project"}], "energy_above_that_mixture_meV_per_atom": 20}, "structure": {"cell": {"a": 4.038, "c": 4.197}, "sites": [["Ta", "1a", 0, 0, 0], ["V", "2e", 0, 0.5, 0.5], ["Au", "1c", 0.5, 0.5, 0], ["N", "1b", 0, 0, 0.5]], "relaxed_in": "r²SCAN", "before_relaxation": {"source": "a calculated one from the Alexandria database", "space_group": "P4/mmm", "cell": {"a": 4, "c": 4.237}, "sites": [["Ta", "1a", 0, 0, 0], ["V", "2e", 0, 0.5, 0.5], ["Au", "1c", 0.5, 0.5, 0], ["N", "1b", 0, 0, 0.5]]}}, "notes_on_the_results": {"notes": ["In its magnetic order, a distortion strains the crystal by up to 0.7%, which is averaged out in the structure that is given."]}, "run_times": {"relaxation_and_ground_state": ["The learned potential PET-OMat, first guess at the structure, which DFT may not use (5 atoms): 9 s on 4 vCPUs (AMD EPYC).", "Our DFT code, r²SCAN single point, 12 runs: from 4 s (5 atoms, 640 k-points, light settings) to 46 s (10 atoms, 320 k-points, spin-polarised, light settings) on 4 vCPUs, summing to 5.0 min.", "Our DFT code, r²SCAN single point, 3 runs (spin-polarised): from 8 s (20 atoms, 160 k-points, light settings) to 14 s (10 atoms, 648 k-points) on 16 vCPUs, summing to 30 s.", "Our DFT code, r²SCAN relaxation (5 atoms, 588 k-points, spin-polarised, 6 steps): 12 s on 4 vCPUs (AMD EPYC).", "Our DFT code, r²SCAN relaxation, 2 runs (10 atoms, spin-polarised, 5 steps): 9 s (300 k-points) and 19 s (7×7×7 k-mesh) on 16 vCPUs.", "Our DFT code, r²SCAN single point with band energies (10 atoms, 648 k-points, bands at 266 k-points, spin-polarised): 15 s on 16 vCPUs (AMD EPYC).", "Our DFT code, r²SCAN single point with density of states (10 atoms, 175 k-points, 1,400-point k-mesh for the density of states, spin-polarised): 15 s on 16 vCPUs (Intel Xeon).", "Our DFT code, r²SCAN+SOC single point with density of states (10 atoms, 175 k-points, 1,400-point k-mesh for the density of states): 72 s on 16 vCPUs (AMD EPYC).", "Together these used 64 vCPU-minutes."]}}